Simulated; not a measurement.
{"material": "Cu₇In₃ with Ni on 6 of 28 Cu sites", "family": "alloyed compounds of solder joints and wire bonds", "design": {"compound": "Cu7In3", "pad_additive": "Ni", "pad_percent": 20, "solder_additive": "none", "solder_percent": 10}, "formula": "Cu11Ni3In6", "started_from": "a measured structure of the plain compound (Koster et al., Acta Crystallographica B 36, 3094, 1980; Crystallography Open Database 2106156)", "space_group_of_that_start": "P-1", "method": "r²SCAN, at 0 K, with the cell and atoms relaxed and without spin–orbit coupling", "check_against_measurements": {"summary": "For plain compounds the change of volume passed its check against diffraction, where differences between two missed by 1.6 percentage points (root mean square, 106 crystals), or 2.1 for those of Fe and Co (19). So did an additive's effect on it in alloys without Fe or Co, missing by 0.8 in 10 series. The heat was compared with calorimetry on 52 crystals, and on 11 additions, whose effects it missed by 3.7 kJ for each mole of atoms, against a bar of 2.5, and the energy above rivals is unchecked.", "properties": {"change of volume": {"bar": "missed, with an error in an additive's effect of 1.01 percentage points in alloys with Fe or Co, the only ones that missed, against a bar of 1 and 1.7 for predicting no change", "least_change_taken_as_resolved": "2.2 percentage points"}, "heat of reaction": {"bar": "missed, with an error in a change of 11 kJ for each mole of atoms, against a bar of 8 and 27 for predicting no change", "least_change_taken_as_resolved": "11.1 kJ/mol of atoms"}}}, "warnings": "The compound is in the lowest of the ordered structures that were tried, which isn't always the one that is known, and it may form only when hot or under pressure. Most measured compounds of Cu, Ni, Fe and Co give out more heat than is calculated, so a positive heat needn't mean that one doesn't form. The rivals are the elements and a list of binary compounds, calculated in the same way, with no solid solutions or ternary compounds. Phonons aren't tested.", "volume_change_on_forming_from_the_solid_elements_percent": -10.25, "heat_of_formation_kJ_per_mole_of_atoms": -6.06, "energy_above_its_rivals_kJ_per_mole_of_atoms": 2.92, "rivals_lowest_mixture_by_shares_of_the_atoms": {"Cu": 0.375, "Cu7In3": 0.25, "Ni2In3": 0.375}, "largest_move_of_an_atom_on_relaxing_angstrom": 0.1, "largest_strain_of_the_cells_shape_percent": 0.8, "passes_the_test_of_stability": true, "test_of_stability": "On relaxing, no atom moves by over 0.6 Å and the cell's shape strains by at most 12%. The crystal also lies at most 5 kJ for each mole of atoms above its rivals, or, if the compound without additives already lies above its own rivals, at most 5 kJ more than that.", "volume_cubic_angstrom_per_atom": 14.136, "density_g_per_cm3": 9.186, "structure_before_relaxing": {"cell_angstrom": [[6.6366, 0.0, 0.0], [0.0346, 9.0074, 0.0], [1.2389, 2.8699, 9.4358]], "symbols": ["Ni", "Ni", "Cu", "Cu", "Cu", "Cu", "Cu", "Cu", "Cu", "Cu", "Cu", "Cu", "Ni", "Ni", "Cu", "Cu", "Cu", "Cu", "Cu", "Cu", "Cu", "Cu", "Cu", "Cu", "Cu", "Cu", "Ni", "Ni", "In", "In", "In", "In", "In", "In", "In", "In", "In", "In", "In", "In"], "fractional_positions": [[0.0, 0.0, 0.0], [0.0, 0.0, 0.5], [0.033, 0.981, 0.251], [0.967, 0.019, 0.749], [0.069, 0.765, 0.915], [0.931, 0.235, 0.085], [0.144, 0.24, 0.287], [0.856, 0.76, 0.713], [0.153, 0.572, 0.772], [0.847, 0.428, 0.228], [0.157, 0.541, 0.304], [0.843, 0.459, 0.696], [0.227, 0.45, 0.563], [0.773, 0.55, 0.437], [0.245, 0.857, 0.664], [0.755, 0.143, 0.336], [0.273, 0.15, 0.582], [0.727, 0.85, 0.418], [0.304, 0.145, 0.061], [0.696, 0.855, 0.939], [0.339, 0.002, 0.838], [0.661, 0.998, 0.162], [0.444, 0.706, 0.866], [0.556, 0.294, 0.134], [0.461, 0.694, 0.346], [0.539, 0.306, 0.654], [0.471, 0.413, 0.866], [0.529, 0.587, 0.134], [0.079, 0.72, 0.482], [0.921, 0.28, 0.518], [0.142, 0.265, 0.817], [0.858, 0.735, 0.183], [0.207, 0.472, 0.056], [0.793, 0.528, 0.944], [0.322, 0.836, 0.104], [0.678, 0.164, 0.896], [0.382, 0.006, 0.366], [0.618, 0.994, 0.634], [0.482, 0.364, 0.379], [0.518, 0.636, 0.621]]}, "structure_after_relaxing": {"cell_angstrom": [[6.6303, -0.0404, 0.0151], [-0.0203, 9.0272, 0.0215], [1.2416, 2.8911, 9.4574]], "symbols": ["Ni", "Ni", "Cu", "Cu", "Cu", "Cu", "Cu", "Cu", "Cu", "Cu", "Cu", "Cu", "Ni", "Ni", "Cu", "Cu", "Cu", "Cu", "Cu", "Cu", "Cu", "Cu", "Cu", "Cu", "Cu", "Cu", "Ni", "Ni", "In", "In", "In", "In", "In", "In", "In", "In", "In", "In", "In", "In"], "fractional_positions": [[0.0, 0.0, 0.0], [-0.0, -0.0, 0.5], [0.02823, 0.98268, 0.24968], [0.97177, 0.01732, 0.75032], [0.06829, 0.76646, 0.91371], [0.93171, 0.23354, 0.08629], [0.14324, 0.23937, 0.28674], [0.85676, 0.76063, 0.71326], [0.15036, 0.57422, 0.7746], [0.84964, 0.42578, 0.2254], [0.15385, 0.54093, 0.30358], [0.84615, 0.45907, 0.69642], [0.22536, 0.45226, 0.56414], [0.77464, 0.54774, 0.43586], [0.24424, 0.85813, 0.66194], [0.75576, 0.14187, 0.33806], [0.2744, 0.15059, 0.58045], [0.7256, 0.84941, 0.41955], [0.30257, 0.14492, 0.0616], [0.69743, 0.85508, 0.9384], [0.33711, -0.0005, 0.83654], [0.66289, 1.0005, 0.16346], [0.44609, 0.70889, 0.86109], [0.55391, 0.29111, 0.13891], [0.45938, 0.69339, 0.3478], [0.54062, 0.30661, 0.6522], [0.47588, 0.41061, 0.86513], [0.52412, 0.58939, 0.13487], [0.07098, 0.71587, 0.48425], [0.92902, 0.28413, 0.51575], [0.152, 0.26612, 0.81655], [0.848, 0.73388, 0.18345], [0.21712, 0.472, 0.05402], [0.78288, 0.528, 0.94598], [0.3163, 0.83402, 0.10351], [0.6837, 0.16598, 0.89649], [0.37618, 0.00392, 0.36753], [0.62382, 0.99608, 0.63247], [0.48347, 0.37515, 0.37875], [0.51653, 0.62485, 0.62125]]}, "additives_sites": "One ordered arrangement, the lowest that the learned potential PET-MAD found on relaxing candidates. It also gave the starting volume.", "unused_percentage": "Where the design's additive is \"none\", nothing is added, and the percentage beside it has no effect.", "run_times": ["search of arrangements with the learned potential PET-MAD (40 atoms): 185 s on 16 vCPUs (Intel Xeon).", "r²SCAN relaxation of the cell (40 atoms): 2,282 s on 16 vCPUs (Intel Xeon).", "r²SCAN relaxation of the cell (40 atoms): 1,450 s on 60 vCPUs (Intel Xeon).", "r²SCAN bands in the DFT code (40 atoms): 106 s on 60 vCPUs (Intel Xeon)."]}